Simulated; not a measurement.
{"formula": "NiSc7Br12", "space_group": "R-3", "property": "electronic permittivity and Born charges", "method": {"name": "HSE06 perturbation theory, with the ions held, on the structure from r²SCAN+rVV10, in its magnetic order", "program": "dft", "known_error": "In our tests of HSE06 on 15 magnetic insulators, beside four in which it gave no value or didn't finish, the electronic permittivity was typically 6% from the measured one, and no crystal's mean error was much over 10%, except in two compounds of Eu, whose values were 20 and 51% too high."}, "notes": ["The indices and the reflectance, at normal incidence, hold well below the gap and above the vibrations, and the polarisability is by Clausius and Mossotti's relation. A single permittivity is a mean over directions, and the single index and the reflectance follow from the mean electronic permittivity. The principal indices are listed lowest first, and the birefringence is their spread.", "Tensors have x along a and y in the plane of a and b, and a Born tensor is that of the atom at its site's listed position, with a row for each direction of the field. An element's sites are numbered in the structure's order.", "The structure's stability wasn't tested in HSE06.", "The remaining notes are on the crystal's structure and ground state.", "Without a U, the gap in r²SCAN+rVV10 of a compound with moments on an open d shell can be several times too narrow.", "r²SCAN+rVV10 can choose the wrong magnetic order, or give one to a crystal that really has none."], "caution": "Some of these results are doubtful; see the notes after them.", "values": {"electronic_permittivity": 5.88, "refractive_index": 2.42, "principal_refractive_indices": [2.336, 2.336, 2.591], "birefringence": 0.255, "reflectance_below_the_gap": 0.173, "electronic_polarisability_Å3_per_formula_unit": 76.5, "electronic_permittivity_tensor": [[5.46, 0, 0], [0, 5.46, 0], [0, 0, 6.71]], "born_charges_e": [{"site": "Ni", "mean": -3.61, "tensor": [[-3.33, -0.03, 0], [0.03, -3.33, 0], [0, 0, -4.18]]}, {"site": "Sc1", "mean": 1.16, "tensor": [[1.45, 0.07, 0], [-0.07, 1.45, 0], [0, 0, 0.58]]}, {"site": "Sc2", "mean": 2.84, "tensor": [[2.18, -0.17, -0.26], [-0.23, 3.27, -0.34], [-0.34, 0.09, 3.06]]}, {"site": "Br1", "mean": -1.43, "tensor": [[-2.18, -0.79, -0.49], [-0.74, -1.01, -0.58], [-0.41, -0.5, -1.09]]}, {"site": "Br2", "mean": -1.0, "tensor": [[-0.82, -0.01, 0.03], [0.01, -0.81, -0.15], [-0.08, 0.33, -1.37]]}]}, "structure": {"cell": {"a": 13.79, "c": 9.422}, "sites": [["Ni", "3a", 0, 0, 0], ["Sc", "3b", 0, 0, 0.5], ["Sc", "18f", 0.0451, 0.1616, 0.8521], ["Br", "18f", 0.0213, 0.5861, 0.6607], ["Br", "18f", 0.0518, 0.1815, 0.3364]], "relaxed_in": "r²SCAN+rVV10", "starting_structure": "a calculated one from the Materials Project"}, "ground_state": {"method": "r²SCAN+rVV10", "program": "dft", "energy_above_hull_meV_per_atom": 0, "magnetic_order": "ferromagnetic", "kind_of_order_is_decided_in_this_method": false}, "notes_on_the_results": {"notes": ["Where the gap without exact exchange is narrow or closed, as it is here, HSE06's electronic permittivity can be far off.", "The remaining notes are on the crystal's structure and ground state.", "The magnetic order is undecided, since the lowest states are too close to rank with confidence. The spins lie 8.6 Å or more apart and hardly couple, so they would be paramagnetic at all but the lowest temperatures."]}, "run_times": {"this_property": ["HSE06 single point (20 atoms, 3×3×3 k-mesh, spin-polarised): 1.9 min on 16 vCPUs (Intel Xeon).", "HSE06 DFPT permittivity and Born charges with their ground state (20 atoms, 3×3×3 k-mesh, further k-points of its own for the field's response, spin-polarised): 32 min on 32 vCPUs (Intel Xeon).", "Together these used 17 vCPU-hours."]}}